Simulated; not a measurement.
{"formula": "CoWO3F2", "space_group": "Cmcm", "property": "band gap and magnetic moments under pressure", "method": {"name": "r²SCAN+U (U = 2.3 eV on Co and 3 eV on W), from cells of slightly less and more volume with the shape and atoms relaxed, at 0 K", "program": "dft", "known_error": "In our tests of r²SCAN on nine mostly stiff crystals without moments, the gap's dE/d ln V was on average 1.0 eV from the measured one and its dE/dP 7 meV per GPa, though a soft crystal's error per GPa can be many times that, and those tests say nothing of a magnet's slopes."}, "notes": ["The slopes leave out spin–orbit coupling, which can change them.", "The remaining notes are on the crystal's structure and ground state.", "In our tests on oxides, the gap in r²SCAN with a U missed measured ones by 0.5 eV on average, and was about as often too wide as too narrow.", "r²SCAN+U can choose the wrong magnetic order, or give one to a crystal that really has none."], "values": {"gap_slope_with_pressure_meV_per_GPa": -21.8, "gap_slope_with_log_volume_eV": 2.24, "least_direct_gap_slope_with_log_volume_eV": 2.28, "log_moment_slope_with_log_volume": 0.03, "hydrostatic_bulk_modulus_GPa": 103}, "structure": {"cell": {"a": 3.625, "b": 10.15, "c": 9.647}, "sites": [["Co", "4a", 0, 0, 0], ["W", "4c", 0, 0.2707, 0.25], ["O", "4c", 0, 0.8199, 0.25], ["O", "8f", 0, 0.1605, 0.1105], ["F", "8f", 0, 0.4319, 0.1072]], "relaxed_in": "r²SCAN+U (U = 2.3 eV on Co and 3 eV on W)", "starting_structure": "a calculated one from the Open Quantum Materials Database"}, "ground_state": {"method": "r²SCAN+U", "program": "dft", "energy_above_hull_meV_per_atom": 17, "band_gap_eV": 3.26, "band_gap_with_spin_orbit_eV": 3.23, "magnetic_order": "antiferromagnetic"}, "notes_on_the_results": {"notes": ["With 2% less and more volume (steps of 0.02 in ln V), and the shape and atoms relaxed, in the same magnetic order, the pressure changes by +2.13 and −1.98 GPa, which is a bulk modulus of 103 GPa. Each 1% of volume changes a by 0.16%, b by 0.27% and c by 0.57%.", "The r²SCAN+U gap changes by −43 meV when squeezed and by +47 meV when stretched, so dE/d ln V is 2.24 eV and dE/dP is −21.8 meV per GPa.", "The least direct gap changes by −44 meV when squeezed and by +47 meV when stretched, so its dE/d ln V is 2.28 eV and its dE/dP is −22.2 meV per GPa.", "The integral of the spin density's size, which is 0.42 μB per atom, changes by −0.06% when squeezed and by +0.05% when stretched, so d ln m/d ln V is 0.03.", "The remaining notes are on the crystal's structure and ground state.", "The crystal's relaxation began in space group P2_1/m with 14 atoms in the primitive cell, and ended within 0.03 Å of the higher symmetry of space group Cmcm."]}, "run_times": {"this_property": ["r²SCAN+U relaxation in a fixed cell, 9 runs (28 atoms, 120 k-points, spin-polarised): from 85 s (3 steps) to 2.8 min (5 steps) on 16 vCPUs (AMD EPYC), summing to 19 min.", "r²SCAN+U single point with band energies, 3 runs (28 atoms, 120 k-points, bands at 36 k-points, spin-polarised): 53 to 60 s each on 16 vCPUs (AMD EPYC), summing to 2.8 min.", "Together these used 5.7 vCPU-hours."]}}